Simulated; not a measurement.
{"formula": "V2PdPt9", "space_group": "P4/mmm", "property": "orbital make-up of the electronic states", "method": {"name": "r²SCAN, with Löwdin's projections of the states", "program": "our DFT code", "known_error": "In our tests on 61 crystals, our DFT code and VASP agreed within 0.05 eV on a centre and 1 point on a share nine times in ten, but another choice of orbitals often changes a share by 10 to 60% of itself, and typically moves a centre by 0.1 eV, or by 0.3 for an early metal's d and 0.7 for a metal's p."}, "notes": ["Our DFT code projects the states on free atoms' orbitals, made orthogonal by Löwdin's method, and our own script averages over energy, so counts and shares are approximate.", "A shell's centre is the mean energy of the middle 80% of its filled states, over all its element's atoms, and its marks are the means around their 10% and 90% points. Its count includes its share of the bonds, so a formally empty shell has one too.", "Energies are from the Fermi level, and states are counted down to −12 eV, or −17 for V 3d. A shell may have gaps between its marks, so its centre is a mean and needn't be a level. Weight in a distant band can pull a mark far out, and the centre too.", "Densities of states are of both spins, and are converged to about 5%, except beside narrow peaks and in dips. Those at the Fermi level are averaged over about 0.1 eV, so beside a steep edge they take in its tail.", "The rest of the states lies in shells that aren't named, such as most elements' outer s, or in no orbital, as between the atoms. Most metals' empty p shells aren't projected on, so their neighbours' counts and shares take in part of that weight.", "These states are calculated without spin–orbit coupling, which would split Pt 5d.", "The remaining notes are on the crystal's structure and ground state.", "r²SCAN can give a metal moments that are too large, or that the real one lacks, and can choose the wrong order."], "values": {"filled_shells": {"V 3d": {"electrons_per_atom": 3.7, "centre_eV": -2.34, "lower_mark_eV": -5.8, "upper_mark_eV": -0.3}, "Pd 4d": {"electrons_per_atom": 9.2, "centre_eV": -2.66, "lower_mark_eV": -5.4, "upper_mark_eV": -0.7}, "Pt 5d": {"electrons_per_atom": 8.9, "centre_eV": -3.74, "lower_mark_eV": -6.2, "upper_mark_eV": -1.1}}, "states_at_the_fermi_level_per_eV_per_atom": 0.94, "mean_states_per_eV_per_atom_in_ranges_from_the_fermi_level": {"−1.5 to 0 eV": 1.01, "−0.3 to 0 eV": 1.06, "0 to 0.3 eV": 0.85, "0 to 1.5 eV": 0.75}, "shares_at_the_fermi_level_percent": {"Pt 5d": 67, "V 3d": 21, "Pd 4d": 6, "the rest": 5}, "states_at_the_fermi_level_per_eV_per_atom_of_its_element": {"V 3d": 1.19, "Pd 4d": 0.67, "Pt 5d": 0.84}}, "structure": {"cell": {"a": 3.892, "c": 11.783}, "sites": [["V", "2g", 0, 0, 0.3274], ["Pd", "1a", 0, 0, 0], ["Pt", "1c", 0.5, 0.5, 0], ["Pt", "2e", 0, 0.5, 0.5], ["Pt", "2h", 0.5, 0.5, 0.337], ["Pt", "4i", 0, 0.5, 0.1735]], "relaxed_in": "r²SCAN", "starting_structure": "a calculated one from the Alexandria database"}, "ground_state": {"method": "r²SCAN", "program": "our DFT code", "energy_above_hull_meV_per_atom": 0, "magnetic_order": "antiferromagnetic"}, "notes_on_the_results": {"notes": ["Within 1.5 eV of the Fermi level the density of states, per eV and atom and averaged over about 0.1 eV, is highest (1.18) at −0.30 eV. Within 1.5 eV of the Fermi level it is lowest (0.46) at +1.20 eV."]}, "run_times": {"this_property": ["Our DFT code, r²SCAN single point with density of states (12 atoms, 243 k-points, 1,734-point k-mesh for the density of states, spin-polarised): 61 s on 16 vCPUs (AMD EPYC)."]}}